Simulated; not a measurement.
{"material": "amorphous Zr₈₈Y₁₂ oxide", "nominal_atomic_percent": {"O": 65.99, "Y": 4.08, "Zr": 29.93}, "how_its_cells_were_made": "The learned potential PET-MAD-S 1.6 cooled 6 melts of about 100 atoms (starting temperature 3600 to 4100 K) at 79 to 89 K/ps, with its pressure corrected to DFT's, to 45% of their starting temperature, and then to 300 K in a few ps. VASP, in r²SCAN+rVV10 without spin, then relaxed each glass's atoms and volume at 0 K. Springs kept the hot anions from pairing. So fast a quench leaves more disorder than a real glass has, and the composition may really crystallise or unmix.", "cell": "Number 2 of 6. One cell's values scatter about the glass's.", "atoms_in_the_cell": {"O": 66, "Y": 4, "Zr": 30}, "structure": {"method": "A learned potential's quench, last relaxed in r²SCAN+rVV10 by our DFT code.", "cubic_cell_side_angstrom": 10.712, "positions_angstrom": {"O": [[4.93, 6.62, 8.05], [2.97, 7.93, 8.93], [2.56, 1.71, 10.13], [4.94, 1.7, 8.25], [10.18, 0.82, 0.29], [1.84, 9.9, 0.6], [10.61, 9.53, 3.09], [5.24, 0.42, 4.29], [0.61, 3.04, 0.64], [2.44, 0.29, 4.04], [10.69, 6.76, 2.3], [0.29, 7.66, 10.11], [5.71, 8.28, 0.28], [3.51, 1.74, 6.17], [5.42, 2.42, 2.68], [4.35, 10.15, 9.32], [10.08, 10.16, 7.05], [8.82, 9.8, 9.25], [5.45, 1.58, 0.17], [2.85, 2.41, 2.08], [7.88, 9.25, 5.58], [9.36, 9.12, 1.07], [1.87, 2.62, 7.68], [0.51, 5.76, 5.46], [2.24, 5.8, 3.15], [5.33, 8.69, 5.78], [1.14, 5.33, 8.81], [8.73, 6.97, 4.28], [7.35, 10.34, 3.04], [8.48, 2.17, 2.06], [2.58, 4.63, 0.41], [8.39, 4.58, 4.17], [6.52, 9.25, 8.4], [4.84, 3.51, 5.02], [4.63, 4.93, 2.56], [7.21, 10.6, 0.42], [8.09, 7.17, 9.33], [5.53, 5.42, 10.33], [3.61, 7.05, 0.64], [3.06, 7.25, 5.05], [9.78, 3.76, 6.06], [1.03, 8.87, 5.42], [6.31, 4.07, 7.52], [0.49, 1.99, 5.27], [4.28, 10.16, 1.86], [7.71, 7.16, 1.51], [10.0, 7.32, 7.42], [7.42, 0.8, 7.21], [1.3, 10.52, 8.75], [3.04, 4.79, 6.41], [0.21, 1.33, 2.78], [2.32, 3.6, 4.25], [3.68, 4.05, 9.0], [7.06, 4.82, 1.98], [9.17, 0.63, 4.4], [2.16, 8.38, 2.7], [5.44, 7.78, 3.16], [3.14, 9.8, 6.97], [7.44, 6.92, 6.71], [8.71, 5.03, 8.01], [10.26, 2.58, 8.95], [9.37, 4.91, 0.21], [5.9, 5.74, 4.76], [7.5, 2.44, 4.97], [10.42, 4.13, 2.87], [7.83, 2.17, 9.56]], "Y": [[4.55, 3.43, 0.69], [3.81, 9.18, 4.07], [8.2, 2.89, 7.42], [1.21, 8.62, 7.61]], "Zr": [[0.5, 10.7, 4.67], [6.75, 7.62, 4.75], [1.25, 3.74, 6.04], [10.19, 0.5, 8.86], [3.06, 0.79, 8.1], [9.18, 0.09, 2.2], [6.39, 0.64, 9.24], [6.43, 3.96, 3.75], [5.69, 6.51, 1.52], [4.4, 3.4, 7.12], [5.91, 0.58, 1.93], [1.6, 3.45, 9.54], [6.73, 5.82, 8.48], [9.53, 2.69, 4.1], [4.67, 8.64, 7.7], [10.02, 6.12, 9.34], [0.54, 8.42, 1.29], [9.25, 5.8, 5.97], [8.45, 8.81, 7.46], [8.92, 5.72, 2.47], [1.64, 4.15, 2.26], [9.22, 2.83, 0.24], [1.15, 7.31, 4.09], [3.72, 1.89, 4.13], [3.74, 9.03, 0.25], [1.5, 1.12, 1.14], [3.75, 5.43, 4.5], [3.46, 6.03, 9.6], [7.7, 8.64, 0.02], [7.17, 0.39, 5.12]]}}, "density": {"method": "The volume that VASP's r²SCAN+rVV10 gave after the learned potential's quench.", "known_error": "It was 4% from the measured density (root mean square) in 45 oxide glasses and dense films.", "g_per_cm3": 5.6}, "thermal_conductivity": {"method": "Calculated by the harmonic theory of Allen and Feldman, in r²SCAN+rVV10 without spin, by our plane-wave PAW DFT code. That relaxed the cell's atoms again at its volume, to 0.003 eV/Å, and found its force constants by perturbation theory, at 500 eV and Γ. They were interpolated to 4×4×4 wavevectors, with the long-ranged forces of the Born charges. A mode's diffusivity sums its couplings to the others by the heat flux, and we gave that sum's delta function a Gaussian's standard deviation of 1.1 meV, which is four spacings of the lower half of the modes. The modes have Bose–Einstein statistics, and the structure is frozen at every temperature. Anharmonicity, the long free paths of sound waves, any electrons' heat and a film's interfaces are left out.", "known_error": "It usually reads low, and it failed its check on films. For about 55 bulk oxide glasses at room temperature, it gave a median 0.8 of the measured value, and 0.65 to 1.1 for eight in ten. About a quarter of those were measured as diffusivities, which we multiplied by our own heat capacities. For 19 oxide and nitride films the median was 0.8 too, but that range was 0.5 to 1.6, and it predicted the changes between one laboratory's films no better than assuming none. In–Zn and In–Ga–Zn oxides read 0.45 to 0.75, and no oxide of Hf or Zr could be checked. Other temperatures are nearly unchecked, and the cold values can be much lower still, as Si₃N₄'s was at 100 K.", "at_300_k_w_per_m_k": 1.07, "along_x_y_and_z_at_300_k_w_per_m_k": [1.09, 1.14, 0.974], "by_temperature_w_per_m_k": {"100 K": 0.511, "150 K": 0.732, "200 K": 0.887, "250 K": 0.994, "300 K": 1.07, "400 K": 1.16, "500 K": 1.2, "600 K": 1.23}}, "dielectric_response": {"method": "Perturbation theory in r²SCAN+rVV10 by our DFT code, on a shifted 2×2×2 mesh, with the ions' part from the harmonic modes at Γ. One soft mode can dominate that part in a cell.", "known_error": "These weren't themselves checked against measurements. In 356 oxide cells both constants were a median 2% above those of a method in VASP, whose static constant erred by about 25% against measured oxides. That one was 1.6 to 1.8 times too high for five of nine films with much La or Zr, and only 0.4 to 0.6 of the four highest measured constants, those of Nb₂O₅, SrTa₂O₆, LaLuO₃ and a bismuth borate.", "electronic_dielectric_constant": 4.75, "static_dielectric_constant": 24.0, "mean_born_charges_e": {"O": -2.58, "Y": 4.02, "Zr": 5.13}}, "run_times": ["r²SCAN+rVV10 relaxation, perturbation theory with a field and Allen–Feldman sums in our DFT code (100 atoms): 536 s on 16 vCPUs (AMD EPYC)."]}